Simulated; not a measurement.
{"material": "amorphous Al₀.₆B₀.₄O₀.₉₁N₀.₃₉ on Ge", "family": "amorphous insulators on silicon, germanium and other cubic channels", "design": {"channel": "Ge", "host": "Al", "guest": "B", "share": 0.4, "nitrogen": 0.3}, "what": "one periodic stack of amorphous Al₀.₆B₀.₄O₀.₉₁N₀.₃₉ and Ge(001), with two interfaces", "formula": "Al43B29Ge88N32O76", "method": "A stack is periodic, with two abrupt interfaces on Ge(001), and has no native oxide, interlayer, hydrogen or fixed charge. The insulator has just enough extra anions to take the electrons of the faces' cut bonds. The insulator was melted and quenched between the faces by the learned potential PET-MAD, with every mass set to 25 u, under restraints that keep the channel whole, its back bonds free of anions, the anions apart and the film unpolarised. Then r²SCAN relaxed it for up to about eight steps at one k-point, with the channel's inner planes held, and lined up the two sides by the potentials at their atoms. The insulator's edges are medians over 6 cells of the glass alone, which PET-MAD quenched and r²SCAN relaxed. They are from PBE0 with 1/ε∞ of exact exchange, in one snapshot of PET-MAD's zero-point and 300 K vibrations. The channel's edges are HSE06's at r²SCAN's lattice, with the valence edge raised as spin–orbit coupling raises r²SCAN's. The code is our DFT code, but for the channel's lattice and spin–orbit shift and the glass's ε∞, which are VASP's.", "check_against_measurements": {"summary": "This method failed its check, against internal photoemission from one group on 12 channels and photoemission from seven groups on silicon. Between channels, a change in the insulator's conduction edge over the channel's valence edge was 0.68 eV off (root mean square), where 0.5 was allowed and predicting no change gives 0.70. A change of insulator was 0.69 eV off for electrons, against 0.64, and 0.87 for holes, against 0.92. Without silica, both were about twice as far off as predicting no change. Against internal photoemission, the conduction edges of insulators other than silica lay 0.5 eV too low on silicon, on average, and 0.5 eV too high on germanium. Barriers for holes were 0.7 eV too high on average, and Al₂O₃'s and HfO₂'s on silicon 0.9 to 2.3 eV too high. Nine of the alloy channels weren't compared, SiGe among them. The channel's gap, which the barrier for electrons subtracts, is unchecked, as are the density, the permittivity and the bonds.", "properties": {}}, "caveats": ["The potential feels no long-range field, and it sets where the ions near the interface end up, and so the interface's dipole. Melting eight pairs again in r²SCAN moved their mean barriers by up to 0.7 eV, and the standard errors leave that out.", "A stack has a gap if r²SCAN gives it over 0.3 eV at its one k-point. The others are averaged in, and the mean is unsound if they are the majority.", "By our own rule, a cell is partly crystallised if its cations' strongest Bragg peak is over half a perfect crystal's. Glassy ones have 0.15 to 0.4 of it, and some lie between.", "The hybrid's gaps of these glasses can miss those of real films by about 2 eV either way. Silica's is 9.9 eV against a measured 8.9 (Afanas'ev and Stesmans, 2000)."], "against_photoemission": "This very pair wasn't compared. In the check's Al₂O₃ on Ge, the insulator's conduction edge over the channel's valence edge is 0.58 eV above one group's measured value, and the barrier for holes is 0.48 eV above what follows from that group's gap of the insulator. Nitrogen moves the valence edge, and this design may miss by another amount.", "this_stack": {"electron_barrier_ev": null, "hole_barrier_ev": null, "r2scan_gap_at_one_k_point_ev": 0.04}, "mean_of_all_stacks": {"electron_barrier_ev": null, "hole_barrier_ev": null, "percent_with_a_gap": 0.0}, "partly_crystallised": false, "strongest_bragg_peak_of_the_cations": 0.122, "mean_atom_of_the_channel_faces": {"bonds_to_insulator_anions": 1.812, "bonds_to_insulator_cations": 0.062, "bonds_along_the_face": 0.125, "share_with_under_four_bonds": 0.062}, "largest_force_left_ev_angstrom": 0.15, "quench_ps": 13.8, "structure_from_learned_potential": {"lattice_angstrom": [[11.361, 0.0, 0.0], [0.0, 11.361, 0.0], [0.0, 0.0, 33.361]], "sites_fractional": [["Ge", 0.9749, 0.9683, 0.4191], ["Ge", 0.3094, 0.3044, 0.4291], ["Ge", 0.9979, 0.498, 0.4199], ["Ge", 0.2665, 0.7765, 0.4167], ["Ge", 0.4293, 0.9354, 0.4271], ["Ge", 0.7909, 0.2917, 0.4326], ["Ge", 0.4988, 0.537, 0.4245], ["Ge", 0.7671, 0.761, 0.4207], ["Ge", 0.1405, 0.3739, 0.3855], ["Ge", 0.3813, 0.1284, 0.3888], ["Ge", 0.1211, 0.8769, 0.377], ["Ge", 0.3738, 0.6345, 0.3762], ["Ge", 0.6343, 0.3902, 0.3895], ["Ge", 0.8733, 0.134, 0.3865], ["Ge", 0.6122, 0.8786, 0.387], ["Ge", 0.877, 0.6247, 0.3781], ["Ge", 0.0058, 0.2495, 0.3429], ["Ge", 0.254, 0.0098, 0.3411], ["Ge", 0.0008, 0.7488, 0.3375], ["Ge", 0.2494, 0.5005, 0.3395], ["Ge", 0.5098, 0.2538, 0.3448], ["Ge", 0.7463, 0.0052, 0.3437], ["Ge", 0.5063, 0.7552, 0.3386], ["Ge", 0.7486, 0.4991, 0.34], ["Ge", 0.125, 0.125, 0.298], ["Ge", 0.375, 0.375, 0.298], ["Ge", 0.125, 0.625, 0.298], ["Ge", 0.375, 0.875, 0.298], ["Ge", 0.625, 0.125, 0.298], ["Ge", 0.875, 0.375, 0.298], ["Ge", 0.625, 0.625, 0.298], ["Ge", 0.875, 0.875, 0.298], ["Ge", 0.0, 0.0, 0.2554], ["Ge", 0.25, 0.25, 0.2554], ["Ge", 0.0, 0.5, 0.2554], ["Ge", 0.25, 0.75, 0.2554], ["Ge", 0.5, 0.0, 0.2554], ["Ge", 0.75, 0.25, 0.2554], ["Ge", 0.5, 0.5, 0.2554], ["Ge", 0.75, 0.75, 0.2554], ["Ge", 0.125, 0.375, 0.2128], ["Ge", 0.375, 0.125, 0.2128], ["Ge", 0.125, 0.875, 0.2128], ["Ge", 0.375, 0.625, 0.2128], ["Ge", 0.625, 0.375, 0.2128], ["Ge", 0.875, 0.125, 0.2128], ["Ge", 0.625, 0.875, 0.2128], ["Ge", 0.875, 0.625, 0.2128], ["Ge", 0.0, 0.25, 0.1703], ["Ge", 0.25, 0.0, 0.1703], ["Ge", 0.0, 0.75, 0.1703], ["Ge", 0.25, 0.5, 0.1703], ["Ge", 0.5, 0.25, 0.1703], ["Ge", 0.75, 0.0, 0.1703], ["Ge", 0.5, 0.75, 0.1703], ["Ge", 0.75, 0.5, 0.1703], ["Ge", 0.125, 0.125, 0.1277], ["Ge", 0.375, 0.375, 0.1277], ["Ge", 0.125, 0.625, 0.1277], ["Ge", 0.375, 0.875, 0.1277], ["Ge", 0.625, 0.125, 0.1277], ["Ge", 0.875, 0.375, 0.1277], ["Ge", 0.625, 0.625, 0.1277], ["Ge", 0.875, 0.875, 0.1277], ["Ge", 0.9944, 0.0041, 0.0839], ["Ge", 0.2457, 0.2532, 0.0851], ["Ge", 0.0009, 0.4989, 0.0898], ["Ge", 0.247, 0.7571, 0.0821], ["Ge", 0.497, 0.0063, 0.0815], ["Ge", 0.7353, 0.2597, 0.0845], ["Ge", 0.4897, 0.5107, 0.0842], ["Ge", 0.7407, 0.763, 0.0855], ["Ge", 0.1199, 0.3845, 0.0451], ["Ge", 0.3693, 0.1414, 0.0392], ["Ge", 0.1075, 0.8694, 0.039], ["Ge", 0.3743, 0.6366, 0.0368], ["Ge", 0.6013, 0.384, 0.0401], ["Ge", 0.8571, 0.129, 0.0439], ["Ge", 0.6368, 0.8976, 0.037], ["Ge", 0.8701, 0.6227, 0.0539], ["Ge", 0.9507, 0.2981, 0.0092], ["Ge", 0.2197, 0.0233, 0.0037], ["Ge", 0.0009, 0.6982, 0.0032], ["Ge", 0.2278, 0.5136, 0.9999], ["Ge", 0.4439, 0.3059, 0.9921], ["Ge", 0.7657, 0.0235, 0.9867], ["Ge", 0.5411, 0.7387, 0.9955], ["Ge", 0.7435, 0.5177, 0.0084], ["B", 0.0508, 0.0936, 0.4832], ["O", 0.2072, 0.5058, 0.8286], ["B", 0.4549, 0.2185, 0.9146], ["N", 0.3136, 0.2389, 0.478], ["N", 0.6763, 0.6137, 0.7591], ["Al", 0.3246, 0.3351, 0.7252], ["O", 0.8511, 0.5721, 0.5335], ["O", 0.8212, 0.8094, 0.5531], ["N", 0.5874, 0.3511, 0.8025], ["Al", 0.3505, 0.6781, 0.7196], ["O", 0.7335, 0.7799, 0.922], ["N", 0.6315, 0.6987, 0.6119], ["O", 0.8958, 0.405, 0.4446], ["Al", 0.4146, 0.1109, 0.6651], ["B", 0.5589, 0.1584, 0.7451], ["O", 0.3848, 0.3199, 0.8134], ["Al", 0.5937, 0.8486, 0.9104], ["B", 0.6289, 0.677, 0.4875], ["O", 0.9816, 0.2577, 0.9559], ["O", 0.4073, 0.4208, 0.4429], ["B", 0.1206, 0.6785, 0.4773], ["O", 0.4359, 0.7327, 0.7606], ["O", 0.9245, 0.4375, 0.8271], ["O", 0.2024, 0.7364, 0.5606], ["Al", 0.9087, 0.5545, 0.8599], ["Al", 0.9977, 0.6042, 0.9316], ["Al", 0.4785, 0.6654, 0.6352], ["Al", 0.4379, 0.9424, 0.5358], ["B", 0.9936, 0.5968, 0.6194], ["Al", 0.7871, 0.2556, 0.5923], ["O", 0.5083, 0.3504, 0.5966], ["Al", 0.6257, 0.7129, 0.7183], ["O", 0.9291, 0.2822, 0.7065], ["Al", 0.5387, 0.9431, 0.6254], ["O", 0.4681, 0.5155, 0.6362], ["N", 0.3068, 0.4327, 0.5994], ["N", 0.3265, 0.9627, 0.8821], ["Al", 0.8773, 0.7067, 0.5143], ["Al", 0.2837, 0.9166, 0.8336], ["N", 0.0459, 0.7282, 0.5085], ["Al", 0.2277, 0.6311, 0.8011], ["O", 0.3312, 0.4103, 0.9762], ["O", 0.2824, 0.9791, 0.9571], ["O", 0.0069, 0.6997, 0.6976], ["O", 0.1585, 0.3714, 0.5502], ["Al", 0.1129, 0.7367, 0.6638], ["N", 0.1067, 0.13, 0.9143], ["N", 0.9995, 0.6782, 0.8821], ["B", 0.1947, 0.1377, 0.8149], ["O", 0.4884, 0.6863, 0.6891], ["Al", 0.0424, 0.1839, 0.8693], ["O", 0.7018, 0.3931, 0.5776], ["O", 0.483, 0.8125, 0.9477], ["Al", 0.9336, 0.847, 0.5883], ["Al", 0.8406, 0.1956, 0.5217], ["N", 0.9059, 0.3134, 0.558], ["O", 0.3294, 0.2594, 0.5577], ["N", 0.5708, 0.9164, 0.5713], ["B", 0.0706, 0.1677, 0.9516], ["N", 0.0995, 0.5881, 0.9757], ["Al", 0.3538, 0.0699, 0.7591], ["O", 0.1792, 0.0868, 0.5104], ["N", 0.6822, 0.174, 0.7507], ["O", 0.199, 0.3572, 0.7582], ["O", 0.0602, 0.9879, 0.4614], ["Al", 0.2939, 0.8577, 0.6473], ["O", 0.863, 0.9025, 0.8631], ["Al", 0.8442, 0.4599, 0.5651], ["O", 0.5478, 0.3512, 0.5271], ["Al", 0.7181, 0.3168, 0.7738], ["B", 0.9597, 0.6072, 0.716], ["N", 0.5252, 0.2681, 0.9454], ["O", 0.0767, 0.9131, 0.8619], ["O", 0.7473, 0.6976, 0.4718], ["O", 0.4427, 0.895, 0.4807], ["O", 0.6671, 0.1532, 0.9815], ["O", 0.2959, 0.1566, 0.6328], ["O", 0.9128, 0.4856, 0.9106], ["O", 0.6248, 0.8163, 0.8092], ["N", 0.3656, 0.7576, 0.6108], ["O", 0.8725, 0.8628, 0.4385], ["O", 0.8267, 0.2584, 0.8128], ["O", 0.1109, 0.1329, 0.9891], ["N", 0.0879, 0.3256, 0.6314], ["O", 0.8838, 0.6248, 0.7466], ["Al", 0.5208, 0.2209, 0.8248], ["B", 0.7655, 0.0777, 0.7434], ["O", 0.5163, 0.1758, 0.8782], ["N", 0.1487, 0.2336, 0.8315], ["Al", 0.156, 0.0201, 0.557], ["O", 0.2203, 0.7646, 0.8291], ["O", 0.665, 0.8629, 0.7174], ["N", 0.7864, 0.0404, 0.7019], ["O", 0.107, 0.5846, 0.6362], ["N", 0.9912, 0.48, 0.7065], ["B", 0.5846, 0.3682, 0.5651], ["B", 0.0344, 0.969, 0.6457], ["O", 0.7579, 0.2353, 0.479], ["B", 0.1083, 0.7821, 0.5408], ["O", 0.0695, 0.5953, 0.4526], ["O", 0.8487, 0.408, 0.9836], ["Al", 0.8473, 0.7595, 0.8797], ["Al", 0.8102, 0.0992, 0.8205], ["O", 0.4381, 0.41, 0.7497], ["Al", 0.1416, 0.1738, 0.6363], ["O", 0.7346, 0.2735, 0.9262], ["Al", 0.883, 0.1477, 0.6784], ["O", 0.93, 0.9483, 0.6267], ["B", 0.8908, 0.3308, 0.838], ["N", 0.2436, 0.7183, 0.468], ["O", 0.1051, 0.1959, 0.4623], ["Al", 0.8711, 0.3437, 0.9271], ["B", 0.2645, 0.3594, 0.5681], ["B", 0.3192, 0.7559, 0.5718], ["O", 0.9511, 0.0746, 0.8453], ["O", 0.3832, 0.9277, 0.7429], ["O", 0.305, 0.9905, 0.5697], ["B", 0.6066, 0.085, 0.877], ["N", 0.5238, 0.6489, 0.4642], ["O", 0.6159, 0.0, 0.9039], ["B", 0.9054, 0.3927, 0.7241], ["Al", 0.4336, 0.2473, 0.5161], ["B", 0.4208, 0.8467, 0.7686], ["N", 0.6794, 0.6487, 0.9787], ["N", 0.4899, 0.1708, 0.7094], ["O", 0.0624, 0.8899, 0.5573], ["B", 0.7071, 0.9432, 0.6901], ["B", 0.4285, 0.4339, 0.6109], ["O", 0.6657, 0.1031, 0.8419], ["O", 0.9582, 0.1086, 0.5082], ["B", 0.2059, 0.1804, 0.4846], ["Al", 0.1307, 0.7692, 0.8758], ["O", 0.7334, 0.6581, 0.6789], ["N", 0.3508, 0.1748, 0.7167], ["Al", 0.196, 0.4473, 0.6382], ["O", 0.8269, 0.0325, 0.7748], ["O", 0.4287, 0.8782, 0.8106], ["N", 0.7835, 0.6462, 0.8488], ["O", 0.9226, 0.2839, 0.876], ["O", 0.5169, 0.7955, 0.8697], ["N", 0.1336, 0.8928, 0.6453], ["O", 0.0351, 0.0874, 0.6643], ["B", 0.6501, 0.2312, 0.9507], ["Al", 0.3955, 0.7375, 0.4875], ["Al", 0.6078, 0.0741, 0.5638], ["O", 0.411, 0.9533, 0.6586], ["Al", 0.0531, 0.2886, 0.5749], ["O", 0.2595, 0.7432, 0.6828], ["B", 0.9676, 0.9561, 0.8572], ["O", 0.3897, 0.7799, 0.5383], ["Al", 0.3787, 0.1306, 0.5838], ["Al", 0.6635, 0.7857, 0.5663], ["O", 0.0999, 0.1364, 0.5858], ["B", 0.5282, 0.8282, 0.8312], ["N", 0.4762, 0.1039, 0.5345], ["Al", 0.2304, 0.3649, 0.8114], ["O", 0.4882, 0.1293, 0.7806], ["B", 0.6949, 0.679, 0.6441], ["O", 0.5079, 0.1037, 0.6164], ["B", 0.7839, 0.5526, 0.7507], ["B", 0.7706, 0.7116, 0.9558], ["O", 0.3398, 0.2054, 0.9163], ["O", 0.2503, 0.4278, 0.6882], ["O", 0.9646, 0.7071, 0.6091], ["N", 0.8958, 0.7021, 0.9606], ["B", 0.4747, 0.3745, 0.7864], ["N", 0.8038, 0.4259, 0.7454], ["O", 0.8443, 0.2601, 0.641], ["N", 0.7471, 0.1359, 0.5619], ["O", 0.2251, 0.7548, 0.9164], ["Al", 0.2585, 0.075, 0.9119], ["Al", 0.1527, 0.4813, 0.7282], ["O", 0.9178, 0.4993, 0.617], ["Al", 0.9545, 0.3755, 0.6563], ["O", 0.6177, 0.7007, 0.5261], ["Al", 0.3336, 0.8575, 0.9235], ["Al", 0.6987, 0.6829, 0.8065], ["N", 0.2456, 0.0438, 0.7991], ["N", 0.2298, 0.6075, 0.7483], ["O", 0.6689, 0.9372, 0.651]]}, "structure_after_r2scan": {"lattice_angstrom": [[11.361, 0.0, 0.0], [0.0, 11.361, 0.0], [0.0, 0.0, 33.361]], "sites_fractional": [["Ge", 0.9775, 0.9604, 0.4187], ["Ge", 0.3118, 0.2927, 0.4314], ["Ge", 0.9969, 0.4912, 0.4192], ["Ge", 0.2661, 0.7678, 0.4178], ["Ge", 0.4284, 0.9247, 0.4284], ["Ge", 0.7955, 0.2831, 0.4335], ["Ge", 0.4993, 0.5262, 0.4249], ["Ge", 0.77, 0.7548, 0.4223], ["Ge", 0.1433, 0.3677, 0.3867], ["Ge", 0.3819, 0.1215, 0.3889], ["Ge", 0.1228, 0.8684, 0.3765], ["Ge", 0.3756, 0.6282, 0.3767], ["Ge", 0.6362, 0.3826, 0.3902], ["Ge", 0.8766, 0.1285, 0.3862], ["Ge", 0.6125, 0.872, 0.3885], ["Ge", 0.8759, 0.619, 0.3782], ["Ge", 0.0064, 0.2486, 0.3431], ["Ge", 0.2528, 0.0062, 0.3413], ["Ge", 0.9978, 0.7452, 0.3375], ["Ge", 0.2481, 0.4975, 0.3401], ["Ge", 0.5078, 0.2502, 0.345], ["Ge", 0.7447, 0.0019, 0.3443], ["Ge", 0.5048, 0.7528, 0.3389], ["Ge", 0.7458, 0.496, 0.3399], ["Ge", 0.125, 0.125, 0.298], ["Ge", 0.375, 0.375, 0.298], ["Ge", 0.125, 0.625, 0.298], ["Ge", 0.375, 0.875, 0.298], ["Ge", 0.625, 0.125, 0.298], ["Ge", 0.875, 0.375, 0.298], ["Ge", 0.625, 0.625, 0.298], ["Ge", 0.875, 0.875, 0.298], ["Ge", 0.0, 0.0, 0.2554], ["Ge", 0.25, 0.25, 0.2554], ["Ge", 0.0, 0.5, 0.2554], ["Ge", 0.25, 0.75, 0.2554], ["Ge", 0.5, 0.0, 0.2554], ["Ge", 0.75, 0.25, 0.2554], ["Ge", 0.5, 0.5, 0.2554], ["Ge", 0.75, 0.75, 0.2554], ["Ge", 0.125, 0.375, 0.2128], ["Ge", 0.375, 0.125, 0.2128], ["Ge", 0.125, 0.875, 0.2128], ["Ge", 0.375, 0.625, 0.2128], ["Ge", 0.625, 0.375, 0.2128], ["Ge", 0.875, 0.125, 0.2128], ["Ge", 0.625, 0.875, 0.2128], ["Ge", 0.875, 0.625, 0.2128], ["Ge", 0.0, 0.25, 0.1703], ["Ge", 0.25, 0.0, 0.1703], ["Ge", 0.0, 0.75, 0.1703], ["Ge", 0.25, 0.5, 0.1703], ["Ge", 0.5, 0.25, 0.1703], ["Ge", 0.75, 0.0, 0.1703], ["Ge", 0.5, 0.75, 0.1703], ["Ge", 0.75, 0.5, 0.1703], ["Ge", 0.125, 0.125, 0.1277], ["Ge", 0.375, 0.375, 0.1277], ["Ge", 0.125, 0.625, 0.1277], ["Ge", 0.375, 0.875, 0.1277], ["Ge", 0.625, 0.125, 0.1277], ["Ge", 0.875, 0.375, 0.1277], ["Ge", 0.625, 0.625, 0.1277], ["Ge", 0.875, 0.875, 0.1277], ["Ge", 0.9982, 0.0004, 0.0845], ["Ge", 0.2484, 0.249, 0.0855], ["Ge", 0.0044, 0.4953, 0.0902], ["Ge", 0.2501, 0.7534, 0.0827], ["Ge", 0.5006, 0.0028, 0.0818], ["Ge", 0.7383, 0.2552, 0.0845], ["Ge", 0.4927, 0.507, 0.0844], ["Ge", 0.7442, 0.7594, 0.0856], ["Ge", 0.1226, 0.3783, 0.0453], ["Ge", 0.3723, 0.1353, 0.0395], ["Ge", 0.1095, 0.8619, 0.0393], ["Ge", 0.3779, 0.6319, 0.0372], ["Ge", 0.6046, 0.3785, 0.0402], ["Ge", 0.8596, 0.1206, 0.0451], ["Ge", 0.6424, 0.8942, 0.0373], ["Ge", 0.8741, 0.6177, 0.054], ["Ge", 0.9544, 0.2882, 0.0102], ["Ge", 0.2253, 0.013, 0.0054], ["Ge", 0.0065, 0.6869, 0.0031], ["Ge", 0.2336, 0.5051, 0.0012], ["Ge", 0.4485, 0.2975, 0.9926], ["Ge", 0.7693, 0.0201, 0.9871], ["Ge", 0.5474, 0.7323, 0.9966], ["Ge", 0.7487, 0.5095, 0.0092], ["B", 0.0649, 0.0753, 0.4822], ["O", 0.2441, 0.4922, 0.8262], ["B", 0.4634, 0.2068, 0.9151], ["N", 0.3269, 0.2197, 0.4795], ["N", 0.687, 0.5805, 0.7599], ["Al", 0.3315, 0.306, 0.7256], ["O", 0.8551, 0.5468, 0.5323], ["O", 0.8258, 0.7842, 0.5554], ["N", 0.5995, 0.3227, 0.8007], ["Al", 0.3491, 0.6482, 0.7207], ["O", 0.7415, 0.7702, 0.9229], ["N", 0.632, 0.6686, 0.6139], ["O", 0.897, 0.3988, 0.4453], ["Al", 0.4218, 0.0877, 0.6662], ["B", 0.5689, 0.1261, 0.7461], ["O", 0.3984, 0.2926, 0.813], ["Al", 0.6025, 0.8419, 0.9127], ["B", 0.6332, 0.6606, 0.4884], ["O", 0.9877, 0.2458, 0.9571], ["O", 0.4024, 0.4153, 0.4436], ["B", 0.1214, 0.6676, 0.4774], ["O", 0.3929, 0.6971, 0.7711], ["O", 0.9205, 0.4175, 0.8281], ["O", 0.2114, 0.7153, 0.5611], ["Al", 0.9096, 0.5371, 0.8603], ["Al", 0.002, 0.5882, 0.9317], ["Al", 0.4792, 0.6485, 0.6402], ["Al", 0.4464, 0.92, 0.537], ["B", 0.0038, 0.5721, 0.6187], ["Al", 0.7995, 0.2287, 0.5912], ["O", 0.5255, 0.3715, 0.5989], ["Al", 0.6458, 0.678, 0.7179], ["O", 0.9398, 0.2499, 0.707], ["Al", 0.5484, 0.9242, 0.6266], ["O", 0.4437, 0.5026, 0.6446], ["N", 0.3111, 0.4156, 0.5984], ["N", 0.3333, 0.9469, 0.8842], ["Al", 0.8818, 0.6843, 0.5161], ["Al", 0.2798, 0.8994, 0.8367], ["N", 0.0498, 0.706, 0.5108], ["Al", 0.2564, 0.6179, 0.7969], ["O", 0.3348, 0.3999, 0.9775], ["O", 0.2879, 0.965, 0.9592], ["O", 0.0068, 0.6711, 0.6949], ["O", 0.1731, 0.3384, 0.5485], ["Al", 0.1212, 0.7097, 0.6646], ["N", 0.1151, 0.1165, 0.9162], ["N", 0.0043, 0.6591, 0.8819], ["B", 0.2053, 0.1212, 0.8152], ["O", 0.4961, 0.6684, 0.6957], ["Al", 0.0545, 0.1689, 0.8702], ["O", 0.7164, 0.3657, 0.5772], ["O", 0.4895, 0.8013, 0.9485], ["Al", 0.9407, 0.823, 0.5896], ["Al", 0.852, 0.1721, 0.5205], ["N", 0.9183, 0.2879, 0.5568], ["O", 0.3497, 0.2387, 0.5606], ["N", 0.5794, 0.8928, 0.5729], ["B", 0.0785, 0.1567, 0.953], ["N", 0.1038, 0.576, 0.9763], ["Al", 0.3643, 0.039, 0.7602], ["O", 0.1882, 0.0649, 0.5103], ["N", 0.6939, 0.1408, 0.751], ["O", 0.2076, 0.3288, 0.7592], ["O", 0.0773, 0.974, 0.4578], ["Al", 0.3005, 0.8363, 0.6487], ["O", 0.876, 0.8865, 0.8621], ["Al", 0.8561, 0.4342, 0.5641], ["O", 0.5563, 0.3317, 0.5291], ["Al", 0.7312, 0.2863, 0.7737], ["B", 0.9656, 0.5774, 0.7143], ["N", 0.531, 0.2603, 0.946], ["O", 0.0914, 0.8916, 0.862], ["O", 0.7512, 0.6865, 0.4726], ["O", 0.4449, 0.8797, 0.4813], ["O", 0.671, 0.1504, 0.9844], ["O", 0.3037, 0.1311, 0.6333], ["O", 0.9167, 0.4688, 0.9111], ["O", 0.613, 0.7805, 0.8028], ["N", 0.3733, 0.7391, 0.6119], ["O", 0.8739, 0.8586, 0.4393], ["O", 0.8368, 0.2306, 0.8136], ["O", 0.119, 0.1252, 0.9907], ["N", 0.0969, 0.3009, 0.6301], ["O", 0.8927, 0.5933, 0.7461], ["Al", 0.5303, 0.1968, 0.8248], ["B", 0.7788, 0.0451, 0.7451], ["O", 0.5272, 0.1625, 0.8794], ["N", 0.1633, 0.2179, 0.8332], ["Al", 0.1651, 0.9966, 0.557], ["O", 0.2268, 0.7447, 0.8291], ["O", 0.696, 0.8239, 0.7164], ["N", 0.8017, 0.0114, 0.7035], ["O", 0.1162, 0.5598, 0.6363], ["N", 0.9964, 0.4494, 0.7045], ["B", 0.5952, 0.3586, 0.5662], ["B", 0.0423, 0.9424, 0.647], ["O", 0.7663, 0.2201, 0.479], ["B", 0.1154, 0.7597, 0.5425], ["O", 0.0664, 0.599, 0.4486], ["O", 0.8524, 0.3962, 0.9848], ["Al", 0.8536, 0.7441, 0.8796], ["Al", 0.8222, 0.071, 0.8231], ["O", 0.4456, 0.3835, 0.7491], ["Al", 0.15, 0.1492, 0.6362], ["O", 0.7408, 0.2589, 0.927], ["Al", 0.8947, 0.1211, 0.6782], ["O", 0.936, 0.9216, 0.6288], ["B", 0.8949, 0.3083, 0.8388], ["N", 0.2448, 0.7077, 0.4688], ["O", 0.119, 0.1816, 0.4636], ["Al", 0.8774, 0.3272, 0.9273], ["B", 0.2772, 0.3358, 0.568], ["B", 0.3282, 0.7354, 0.5729], ["O", 0.9682, 0.0561, 0.8457], ["O", 0.3924, 0.8931, 0.745], ["O", 0.3138, 0.968, 0.5698], ["B", 0.617, 0.0718, 0.8799], ["N", 0.5274, 0.6357, 0.4649], ["O", 0.626, 0.9939, 0.9092], ["B", 0.9145, 0.361, 0.7232], ["Al", 0.4475, 0.2248, 0.5177], ["B", 0.4106, 0.8158, 0.7742], ["N", 0.6858, 0.6422, 0.9803], ["N", 0.5024, 0.1407, 0.7105], ["O", 0.0699, 0.8683, 0.5586], ["B", 0.7245, 0.912, 0.6904], ["B", 0.4277, 0.4291, 0.6132], ["O", 0.6767, 0.0807, 0.8444], ["O", 0.9665, 0.0851, 0.5047], ["B", 0.2186, 0.1617, 0.4861], ["Al", 0.1401, 0.7423, 0.8752], ["O", 0.7374, 0.6061, 0.6781], ["N", 0.3621, 0.1452, 0.7178], ["Al", 0.2043, 0.4228, 0.6384], ["O", 0.8359, 0.0018, 0.7774], ["O", 0.4282, 0.8579, 0.8139], ["N", 0.7862, 0.6315, 0.8494], ["O", 0.9302, 0.2641, 0.8768], ["O", 0.5418, 0.791, 0.8697], ["N", 0.1406, 0.8667, 0.6469], ["O", 0.0446, 0.0621, 0.6643], ["B", 0.655, 0.2235, 0.9522], ["Al", 0.3982, 0.7222, 0.4879], ["Al", 0.6219, 0.0473, 0.5627], ["O", 0.4201, 0.93, 0.6597], ["Al", 0.0649, 0.2635, 0.5742], ["O", 0.2685, 0.7185, 0.683], ["B", 0.9834, 0.9375, 0.8572], ["O", 0.3989, 0.7591, 0.5391], ["Al", 0.3895, 0.1054, 0.5848], ["Al", 0.6675, 0.7587, 0.5686], ["O", 0.1082, 0.1112, 0.5857], ["B", 0.5335, 0.8096, 0.8306], ["N", 0.4882, 0.08, 0.5354], ["Al", 0.248, 0.3474, 0.8116], ["O", 0.5003, 0.098, 0.7819], ["B", 0.6987, 0.6338, 0.6439], ["O", 0.517, 0.0837, 0.6179], ["B", 0.7946, 0.5197, 0.751], ["B", 0.7772, 0.7017, 0.9566], ["O", 0.3489, 0.1902, 0.9174], ["O", 0.2526, 0.3904, 0.6881], ["O", 0.975, 0.6818, 0.6079], ["N", 0.9017, 0.6874, 0.9607], ["B", 0.4861, 0.3474, 0.7852], ["N", 0.8141, 0.3938, 0.7451], ["O", 0.8542, 0.2325, 0.6406], ["N", 0.761, 0.1085, 0.5607], ["O", 0.2336, 0.7355, 0.9167], ["Al", 0.2673, 0.0604, 0.9137], ["Al", 0.1554, 0.4467, 0.7276], ["O", 0.9282, 0.4744, 0.6156], ["Al", 0.9628, 0.35, 0.6548], ["O", 0.6245, 0.6754, 0.5275], ["Al", 0.3374, 0.8424, 0.9252], ["Al", 0.7027, 0.6569, 0.8061], ["N", 0.2519, 0.024, 0.7998], ["N", 0.2219, 0.5778, 0.7454], ["O", 0.6772, 0.9149, 0.6527]]}, "definitions": "The barrier for holes is the channel's valence edge less the insulator's, and that for electrons is the insulator's conduction edge less the channel's. By our own rule, the glass's valence edge passes over one filled level for every 20 anions, which in oxides usually puts it 0.2 to 0.7 eV under the highest, and with nitrogen can put it further. Its conduction edge passes over up to as many empty levels that are spread over fewer than ten atoms.", "notes_on_the_results": {"why_null": "Most of this design's stacks have no gap, so charge can cross their interfaces and pin the line-up. The mean barriers are left null, as are those of each stack with no gap."}, "run_times": ["r²SCAN and HSE06 on the channel's crystal in our DFT code (8 atoms): 44 s on 16 vCPUs (Intel Xeon).", "melt, quench and vibrations of the glass with PET-MAD, 6 runs (138 atoms): 2,844 to 3,070 s each on 4 vCPUs (AMD EPYC).", "r²SCAN relaxation of the glass in our DFT code, 6 runs (138 atoms): 166 to 634 s each on 16 vCPUs (AMD EPYC, Intel Xeon).", "levels of the glass in our DFT code, once with HSE06 and twice with dielectric-dependent PBE0, 6 runs (138 atoms): 172 to 246 s each on 16 vCPUs (AMD EPYC, Intel Xeon).", "melt and quench of the insulator on the channel with PET-MAD, 10 runs (268 atoms): 653 to 1,098 s each on 16 vCPUs (Intel Xeon).", "r²SCAN relaxation of the stack in our DFT code, 10 runs (268 atoms): 313 to 1,030 s each on 16 vCPUs (AMD EPYC, Intel Xeon)."]}